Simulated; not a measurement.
{"formula": "RbSb3Se5", "space_group": "P2_1/c", "property": "relaxed structure and formation energy", "method": {"name": "r²SCAN+rVV10", "program": "dft"}, "notes": ["A learned potential took the relaxation's first steps, and DFT finished it. No distortion of lower symmetry was looked for, except any that an order of spins or orbitals brings, so the crystal may be unstable against one.", "The values with spin–orbit coupling rest on a further run, with no atom moved. All the others leave it out.", "The hull is built from a list of measured and predicted phases of these elements, in the same method. Most of those were relaxed by a learned potential and then loosely by DFT, which in a few left the potential's cell as it was.", "A label such as Sb1 counts that element's sites, in the structure's order.", "The formation energy is relative to bcc Rb, rhombohedral Sb and trigonal Se.", "The gap in r²SCAN+rVV10 is typically 20 to 30% too narrow, by our tests."], "structure": {"cell": {"a": 8.76, "b": 12.968, "c": 12.227, "beta": 128.83}, "sites": [["Rb", "4e", 0.1807, 0.2488, 0.2977], ["Sb", "4e", 0.2386, 0.5982, 0.1212], ["Sb", "4e", 0.3135, 0.5394, 0.8201], ["Sb", "4e", 0.3616, 0.558, 0.5402], ["Se", "4e", 0.0962, 0.5145, 0.2821], ["Se", "4e", 0.1323, 0.6397, 0.5861], ["Se", "4e", 0.3217, 0.0898, 0.5992], ["Se", "4e", 0.3201, 0.6903, 0.9607], ["Se", "4e", 0.4039, 0.1286, 0.1456]], "relaxed_in": "r²SCAN+rVV10", "before_relaxation": {"source": "a measured one from the Crystallography Open Database", "space_group": "P2_1/c", "cell": {"a": 8.747, "b": 12.917, "c": 12.149, "beta": 129.06}, "sites": [["Rb", "4e", 0.1788, 0.2483, 0.2956], ["Sb", "4e", 0.2385, 0.5969, 0.1195], ["Sb", "4e", 0.3132, 0.5393, 0.8197], ["Sb", "4e", 0.3632, 0.5588, 0.5413], ["Se", "4e", 0.0979, 0.5139, 0.2821], ["Se", "4e", 0.1325, 0.6392, 0.5853], ["Se", "4e", 0.3221, 0.0902, 0.598], ["Se", "4e", 0.3225, 0.6896, 0.9613], ["Se", "4e", 0.4064, 0.1277, 0.1456]]}}, "values": {"formation_energy_eV_per_atom": -0.531, "energy_above_hull_meV_per_atom": 0, "cohesive_energy_eV_per_atom": 3.06, "band_gap_eV": 1.44, "gap_is_direct": false, "least_direct_gap_eV": 1.47, "density_g_per_cm3": 5.19, "volume_Å3_per_atom": 30.06, "magnetic_order": "none", "formation_energy_with_spin_orbit_eV_per_atom": -0.526, "band_gap_with_spin_orbit_eV": 1.38, "least_direct_gap_with_spin_orbit_eV": 1.41, "dimensions_of_bonding": 3, "is_polar": false, "nearest_neighbours_Å": {"Sb–Se": 2.55, "Rb–Se": 3.5}, "neighbours": {"Rb": "10 Se at 3.50 to 4.06 Å and 2 Sb at 3.87 and 4.04 Å", "Sb1 and Sb3": "5 Se (3 at 2.55 to 2.75 and 2 at 3.11 to 3.48 Å) [more Se from 3.84 Å]", "Sb2": "5 Se (4 at 2.58 to 3.05 and 1 at 3.47 Å) [1 more Se at 3.76 Å]", "Se1": "3 Sb (1 at 2.55, 1 at 3.05 and 1 at 3.11 Å) and 2 Rb at 3.50 and 3.62 Å", "Se2 and Se5": "3 Sb (2 at 2.59 to 2.66 and 1 at 3.47 to 3.48 Å, the nearest two 91 to 96° apart) and 2 Rb at 3.74 to 4.06 Å", "Se3": "5 Sb (2 at 2.61 to 2.77 and 3 at 3.46 to 3.84 Å, the nearest two 94° apart) and 2 Rb at 3.70 and 3.94 Å", "Se4": "3 Sb (1 at 2.58, 1 at 2.75 and 1 at 3.36 Å, the nearest two 104° apart) and 2 Rb at 3.50 and 3.53 Å"}, "shortest_distances_of_other_pairs_Å": {"Sb–Sb": 3.48}, "lowest_mixture_of_other_formulas": [{"formula": "Rb2Sb8Se13", "space_group": "P2_1/m", "share_of_atoms": 0.639, "formation_energy_eV_per_atom": -0.479, "structure_is_by_analogy": true}, {"formula": "Rb2Sb4Se7", "space_group": "C2/c", "share_of_atoms": 0.361, "formation_energy_eV_per_atom": -0.619, "structure_is_by_analogy": true}], "energy_above_that_mixture_meV_per_atom": -2}, "measured": ["Measured at an unlisted temperature: a = 8.747 Å, b = 12.917 Å, c = 12.149 Å and β = 129.06° (Sheldrick and Häusler, Zeitschrift für anorganische und allgemeine Chemie 557, 98, 1988; COD 1540959). The relaxed volume is 1.5% larger. In the measured cell, the relaxed fractional coordinates put every atom within 0.03 Å of its measured place.", "Measured: volume 29.61 Å³/atom (diffraction)."], "notes_on_the_results": {"notes": ["Through its 5 Se, Sb1 shares edges with 3 Sb, and corners with 4 Sb (Sb–Se–Sb 104 to 131°). Through its 5 Se, Sb2 shares a face with 1 Sb, an edge with 1 Sb, and corners with 5 Sb (Sb–Se–Sb 104 to 152°). Through its 5 Se, Sb3 shares a face with 1 Sb, edges with 2 Sb, and corners with 3 Sb (Sb–Se–Sb 107 to 152°). That count leaves out Rb.", "Another structure of this formula, one from the Materials Project in space group Pnma, lies 22 meV per atom above the crystal.", "The relaxed crystal is itself among the listed phases, one from the Materials Project, and the Materials Project or the COD lists a sample in its space group.", "No moments survive from a start with parallel spins.", "The band gap is indirect, from the zone-boundary point k = (0.5, 0, 0) to a point near k = (0.43, 0.01, −0.76). At their nearest, the two edges' k-points lie 0.13 Å⁻¹ apart. The least direct gap lies at a point near k = (0.44, 0.01, −0.8). Here k is in the reciprocal axes of the conventional cell."], "on_the_method": {"known_error": "On compounds with a large volume per atom in our tests, it missed measured formation enthalpies by 0.06 eV per atom and volumes by 1.7% on average. Its competing phases and elements may have used any of our builds. Put on one zero, their energies agreed within 0.13 meV per atom in nine of ten, but about one magnetic run in fifty ended in another state."}}, "run_times": {"relaxation_and_ground_state": ["The learned potential PET-MAD, first guess at the structure, which DFT may not use (36 atoms): 14 s on 4 vCPUs (Intel Xeon).", "r²SCAN+rVV10 single point, 3 runs (36 atoms): from 10 s (8 k-points) to 48 s (8 k-points, spin-polarised) on 16 vCPUs, summing to 79 s.", "r²SCAN+rVV10 relaxation (36 atoms, 8 k-points, 7 steps): 25 s on 16 vCPUs (AMD EPYC).", "r²SCAN+rVV10 single point with band energies, 3 runs (36 atoms, 12 k-points): from 19 s (bands at 10 k-points) to 52 s (bands at 57 k-points) on 16 vCPUs, summing to 98 s.", "r²SCAN+rVV10+SOC single point with band energies (36 atoms, 8 k-points, bands at 14 k-points): 73 s on 16 vCPUs (AMD EPYC).", "Together these used 74 vCPU-minutes."]}}